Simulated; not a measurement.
{"property": "migration barrier of a dopant or an impurity", "host": "MgO", "host_structure": "rock-salt", "guest": "B", "defect": "interstitial B", "charge": -1, "unpaired_electrons": 2, "choice_of_charge": "A rough first look in r²SCAN tried the charges +3, +1 and −1. This one was taken as the lowest of those over part of the gap. It needn't be the stable one at a given Fermi level.", "definition": "The highest point of the lowest path that was found on which the guest can travel without end in at least one direction, counted from the defect's lowest form (a form is a relaxed local minimum), at a fixed charge and spin. As for diffusion in equilibrium, the path needn't pass through that form, though a guest that starts there has to get out of it first. The guest may take a host atom's site while that atom stays beside it (within 3.3 Å for the lowest form, unless the path has a lower one, and about 4.7 Å on the way, or 0.3 Å more in the larger cell). It leaves out the energy to form the defect, and any trapping at others.", "method": "Plane-wave PAW DFT in our DFT code, on the host's r²SCAN lattice, with the supercell fixed and all atoms free. Forms were relaxed from many starts and joined by climbing-image elastic bands, in r²SCAN at 420 eV, in 128 sites with one mean-value k-point. The search then went on from its low forms and hops in 250 sites with the Γ point. In all it took 78 relaxations and 44 bands in r²SCAN. r²SCAN's barrier is from single points on the deciding structures, at 520 eV with one mean-value k-point. HSE06's adds to each of those the change from r²SCAN to HSE06 in the 128-site cell, where both relaxed the forms and the bands. HSE06 had no search of its own. The number of unpaired electrons was held, and a path on which it changes could be lower. A charged cell has a uniform background, and no correction, which would nearly cancel in a barrier. There is no zero-point, thermal, spin–orbit or added dispersion term.", "known_errors": "Against measured barriers of interstitials, r²SCAN missed 13 in covalent semiconductors, mostly silicon, by 0.11 eV on average (at worst 0.75 too low); 5 of H, Li and He in TiO₂, SnO₂ and In₂O₃ by 0.42 eV on average (at worst 1.15 too low); and 10 loosely measured ones, most in nitrides, by 0.43 eV on average (at worst 1.15 too low). HSE06 did about as well. None was of a halogen or in HfO₂, ZrO₂ or Al₂O₃, and a measured barrier can include trapping or be along a harder direction. The search can miss a lower form or path. A second one, with other random starts and twice the effort, moved 3 of 97 barriers by over 0.1 eV. VASP, on the same structures, came within 0.02 eV of 18 r²SCAN barriers of closed-shell defects in hosts with a gap, on average, and 0.11 at worst.", "migration_barrier_eV": {"r2SCAN": 3.04, "HSE06": 3.1}, "r2SCAN_barrier_is_for_travel": "in all three dimensions", "directions": {"about": "These are r²SCAN's as relaxed, and those by extent count from form A. Directions and planes are in the conventional cell, and stand for their equivalents, which together may span more dimensions than one path does. All but the lowest had a lighter search, and so are upper bounds.", "r2SCAN_barriers_by_extent_of_travel_eV": {"in all three dimensions": 3.03}}, "path": {"about": "Structures and energies here are r²SCAN's as relaxed, before the final single points, and energies count from form A. A letter stands for all of a form's copies by symmetry, and a hop may be taken either way. Up to five of the lowest forms are listed, with those on the path. Other atoms than those named may lie well off their sites.", "forms": {"A": {"r2SCAN_energy_eV": 0.0, "is": "B on a site of O, with a displaced O atom 1.4 Å from it. Nearest to the guest are 1 O at 1.36 Å."}}, "hops": [{"hop": 1, "between": ["A", "A"], "largest_moves": "B by 2.7 Å, O by 1.1 Å and O by 1.1 Å", "r2SCAN_energies_along_it_eV": [0.0, 0.28, 0.82, 1.76, 3.03, 2.09, 1.18, 0.61, 0.19, 0.0], "is_the_highest": true, "its_moments_or_occupations_change_on_the_way": true}, {"hop": 2, "between": ["A", "A"], "largest_moves": "O by 1.4 Å", "r2SCAN_energies_along_it_eV": [0.0, 0.17, 0.38, 0.15, 0.0]}], "a_sequence_of_hops_that_repeats": [1, 2], "at_the_highest_saddle": "Nearest to the guest are 2 O at 1.91 Å and 2 Mg at 1.96 to 2.01 Å."}, "r2SCAN_as_relaxed_by_sites_in_the_supercell_eV": {"128": 3.05, "250": 3.03, "128, for the larger cell's form and saddle": 3.05}, "structures": {"about": "The cells are the host's r²SCAN ones. The atoms are those within 4.5 Å of the guest, in Å from it, as r²SCAN relaxed them. The saddle needn't lie beside the lowest form.", "space_group": "Fm-3m (225)", "conventional_cell_ang": [[4.204, 0.0, 0.0], [0.0, 4.204, 0.0], [0.0, 0.0, 4.204]], "supercell_ang": [[0.0, 10.511, 10.511], [10.511, 0.0, 10.511], [10.511, 10.511, 0.0]], "lowest_form": ["B 0.00 0.00 0.00", "O -0.78 0.79 0.79", "Mg -0.05 -2.14 0.06", "Mg -0.05 0.06 -2.14", "Mg 2.14 0.06 0.06", "Mg -2.35 0.03 0.03", "Mg -0.03 0.03 2.35", "Mg -0.03 2.35 0.03", "O -0.07 -2.10 -2.10", "O 2.10 0.08 -2.10", "O 2.10 -2.10 0.08", "O -2.25 0.09 -2.06", "O -2.25 -2.06 0.09", "O -0.09 2.25 -2.06", "O -0.09 -2.06 2.25", "O 2.06 0.09 2.25", "O 2.06 2.25 0.09", "O -2.35 2.36 0.01", "O -2.35 0.01 2.36", "O 0.00 2.36 2.36", "Mg 2.02 -2.02 -2.02", "Mg -2.17 -2.01 -2.01", "Mg 2.02 2.18 -2.01", "Mg 2.02 -2.01 2.18", "Mg -2.10 2.11 2.11", "Mg -2.20 -2.00 2.21", "Mg -2.20 2.21 -2.00", "Mg 2.01 2.21 2.21", "O -0.08 -4.15 0.09", "O -0.08 0.09 -4.15", "O 4.15 0.09 0.09", "O -4.34 0.08 0.08", "O -0.08 4.35 0.08", "O -0.08 0.08 4.35"], "highest_saddle": ["B 0.00 0.00 0.00", "O -0.04 1.45 1.24", "O -0.04 -1.24 -1.45", "Mg 0.05 -1.38 1.38", "Mg -0.01 1.42 -1.42", "Mg 1.95 -0.97 -1.05", "Mg 1.95 1.05 0.97", "Mg -2.00 1.05 0.98", "Mg -2.00 -0.98 -1.05", "O -2.23 -1.12 1.12", "O 2.15 1.21 -1.21", "O 2.21 -1.15 1.15", "O -2.17 1.20 -1.20", "Mg -0.02 1.13 3.17", "Mg -0.02 -3.17 -1.13", "O -0.01 -1.06 3.25", "O -0.01 -3.25 1.06", "Mg -0.02 3.33 1.02", "Mg -0.02 -1.02 -3.33", "O -0.02 1.16 -3.33", "O -0.02 3.33 -1.16", "O 2.09 1.09 3.14", "O 2.09 -3.14 -1.09", "O -2.12 1.09 3.14", "O -2.12 -3.14 -1.09", "Mg -2.15 -1.02 3.15", "Mg -2.15 -3.15 1.02", "Mg 2.14 -1.02 3.17", "Mg 2.14 -3.17 1.02", "O 2.10 -0.99 -3.25", "O 2.10 3.25 0.99", "O -2.14 -0.99 -3.26", "O -2.14 3.26 0.99", "Mg 2.12 1.11 -3.25", "Mg 2.12 3.25 -1.11", "Mg -2.15 3.25 -1.11", "Mg -2.15 1.11 -3.25", "O 4.16 -1.00 -1.10", "O 4.16 1.10 1.00", "Mg 4.19 -1.01 1.01", "O -4.20 1.10 1.00", "O -4.20 -1.00 -1.10", "Mg 4.17 1.10 -1.10", "Mg -4.22 -1.01 1.01", "Mg -4.20 1.11 -1.11"]}, "warnings_in_any_run_including_those_set_aside": {"cutoff_below_recommended": "The cutoff of 420 eV is below the recommended 500 eV.", "changed_spin": "The magnetic moment of an atom or the cell changed by 0.1 Bohr magnetons between two SCF runs.", "lost_moment": "An atom or the cell lost its initial magnetic moment.", "neb_electronic_states": "The barrier may be based on energies from two different electronic states."}, "run_times": ["a first look at one charge, with several r²SCAN relaxations side by side, in our DFT code (129 atoms): 401 s on 16 vCPUs (AMD EPYC).", "a stretch of the search, which is many r²SCAN relaxations and elastic bands, in our DFT code, 4 runs (129 to 251 atoms): 1,372 to 6,742 s each on 16 vCPUs (AMD EPYC).", "r²SCAN single point, in our DFT code, 4 runs (129 atoms): 20 to 24 s each on 16 vCPUs (AMD EPYC).", "r²SCAN single point, at the higher cutoff and on the finer mesh, in our DFT code, 2 runs (251 atoms): 136 s each on 16 vCPUs (AMD EPYC).", "relaxations in r²SCAN and then in HSE06, in our DFT code (129 atoms): 243 s on 16 vCPUs (AMD EPYC).", "elastic bands in r²SCAN and then in HSE06, with their ends' relaxations, in our DFT code (129 atoms): 1,447 s on 16 vCPUs (AMD EPYC).", "HSE06 single point, in our DFT code (129 atoms): 191 s on 16 vCPUs (AMD EPYC)."]}